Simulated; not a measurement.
{"formula": "Au5Zn4Sn", "space_group": "P4/mmm", "property": "Mössbauer parameters", "of": {"nucleus": "119Sn"}, "method": {"name": "r²SCAN", "program": "dft", "known_error": "In our tests its isomer shifts missed 27 measured ones by 0.12 mm/s on average, and its splittings were typically a quarter off, and too large for tin(II)."}, "notes": ["The parameters are for atoms at rest. Velocities are for the γ ray of 23.87 keV. The splitting has the sign of eQVzz, for the excited level's tabulated quadrupole moment Q of −132 mb (Stone, IAEA, INDC(NDS)-0833, 2021).", "The isomer shift is against CaSnO₃ or SnO₂, from the density at the nucleus by a straight line that is fitted to the measured shifts of 27 sites. How well it ranks similar crystals hasn't been tested.", "Spin–orbit coupling is left out, which can move the gradients at and beside Au and Sn. In our tests it moved some heavy elements' by next to nothing, and Bi's in Bi₂Se₃ by over half."], "structure": {"cell": {"a": 3.226, "c": 16.19}, "sites": [["Au", "1a", 0, 0, 0], ["Au", "2g", 0, 0, 0.1867], ["Au", "2g", 0, 0, 0.3717], ["Zn", "2h", 0.5, 0.5, 0.0928], ["Zn", "2h", 0.5, 0.5, 0.2794], ["Sn", "1d", 0.5, 0.5, 0.5]], "relaxed_in": "r²SCAN", "starting_structure": "a calculated one from the Alexandria database"}, "values": {"sites": {"Sn": {"isomer_shift_mm_per_s": 2.82, "quadrupole_splitting_mm_per_s": -0.14, "Vzz_1e21_V_per_m2": 1.66, "asymmetry": 0, "Vzz_axis": "along c"}}}, "ground_state": {"method": "r²SCAN", "program": "dft", "energy_above_hull_meV_per_atom": 67, "magnetic_order": "none"}, "notes_on_the_results": {"notes": ["By Löwdin's projections, Sn's valence shell holds 1.74 s and 2.75 p electrons, of which the p orbital along the axis of Vzz holds 1.02 electrons, and the two across it 0.86 each on average. These counts move charge from anions to cations, so they compare only between sites with like neighbours, and to about 0.03 electron. In our tests an imbalance of under 0.2 electron followed the gradient poorly. In a few test crystals an s electron was worth about +3.6 mm/s of shift, and a p electron −0.4."]}, "run_times": {"this_property": ["r²SCAN single point with electric field gradients, 2 runs (10 atoms): 15 s (1,176 k-points) and 33 s (2,352 k-points) on 16 vCPUs (Intel Xeon).", "r²SCAN single point (10 atoms, 512 k-points): 48 s on 4 vCPUs (Intel Xeon).", "Together these used 16 vCPU-minutes."]}}